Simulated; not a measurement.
{"formula": "SrB2O4", "space_group": "Pbcn", "property": "point defect", "of": {"defect": "interstitial H"}, "method": {"name": "r²SCAN supercell at one k-point, searched from several starting structures in PBEsol, corrected for its size, and set against HSE06's band edges", "program": "VASP 6.6.1, with our DFT code for the band edges and the permittivity, and pydefect 0.10.1 for the correction", "known_error": "Hydrogen's levels were 0.07 eV from measured ones on average in eight semiconductors, though in wide gaps it came out deep where a shallow state is also seen; formation energies were 0.5 eV off for Schottky and Frenkel pairs, nearly all in halides, and a like calculation of neutral oxygen vacancies was 0.8 eV off."}, "notes": ["Charges from +1 to −1 were calculated, in a supercell of 112 atoms whose images lie 10.9 Å apart. There, at one mean-value k-point, away from Γ, VASP relaxed eleven defect structures with PBEsol, and then, with r²SCAN, the best at each charge that the defect held. A relaxation stops, often at its first step in the second functional, once it is predicted to gain under 4 meV more in the first or 8 meV in the second, and that gain is counted. One that runs out of steps may have up to 50 meV left. The size correction (after Kumagai and Oba) uses a static permittivity of 5.4 to 7.4 by axis.", "Only its likeliest places were calculated, so a lower one may have been missed. Only the nearest neighbours are listed, so longer bonds may be left out. HSE06 often makes so wide a gap too narrow, by a few tenths of an eV or, in the widest, by over 2 eV, so levels may lie further from one edge or both than is given, and one just inside the true gap may be missed. The edges' error also passes into the formation energies of charged states, and of those with a shallow or localised carrier.", "The remaining notes are on the crystal's structure and ground state.", "A real form can lie above another if it is made at high pressure or temperature. DFT can also misrank two forms, as r²SCAN puts rutile above anatase, and hcp Co above bcc.", "The gap in r²SCAN is typically 20 to 30% too narrow, by our tests."], "structure": {"cell": {"a": 12.033, "b": 4.343, "c": 6.583}, "sites": [["Sr", "4c", 0, 0.2382, 0.25], ["B", "8d", 0.1943, 0.3305, 0.6262], ["O", "8d", 0.091, 0.2364, 0.5944], ["O", "8d", 0.2112, 0.3503, 0.1471]], "relaxed_in": "r²SCAN", "starting_structure": "a measured one from the Crystallography Open Database"}, "values": {"host_band_gap_eV": 6.83, "stable_charges": [1, -1], "transition_levels": [{"charges": "+1/-1", "above_valence_band_eV": 3.96, "below_conduction_band_eV": 2.87}], "formation_energy_with_fermi_level_at_valence_band_top_eV": {"+1": -1.96, "-1": 5.96}, "formation_energy_with_fermi_level_in_mid_gap_eV": 1.46, "growth_for_these_energies": {"favours_the_defect": "most", "chemical_potentials_from_elements_at_0_K_eV": {"H": -0.71}, "in_equilibrium_with": ["H₂ gas at 1000 K and 1 bar"]}}, "ground_state": {"method": "r²SCAN", "program": "our DFT code", "energy_above_hull_meV_per_atom": 7, "magnetic_order": "none"}, "notes_on_the_results": {"notes": ["Aligned by the mean electrostatic potential, HSE06's valence-band top lies 0.86 eV below r²SCAN's, and its conduction-band bottom 0.35 eV above r²SCAN's, whose gap is 5.62 eV with the supercell's settings. Unless it is said below, a deep level stays put while those edges move, so its depth changes by that edge's shift.", "The level (+1/−1) takes more than one electron at once (negative U), and there the charge 0 lies 1.22 eV higher.", "At a charge of +1, it has 1 O at 1.02 Å. At a charge of −1, it has 1 B at 1.26 Å.", "With the Fermi level at the valence-band top, the formation energy is 3.22 eV at a charge of 0. By these runs that charge is never stable.", "H₂ is taken as no richer than at 1000 K and 1 bar, and all else is at 0 K. Steam and hydrogen's other gaseous compounds are counted only as solids at 0 K, so in a crystal that hydrogen reduces easily the true formation energy is higher. With the Fermi level less than 1.96 eV above the valence-band top, or less than 0.87 eV below the conduction-band bottom, its energy is below zero, so it would form until it had pushed the Fermi level back.", "The remaining notes are on the crystal's structure and ground state.", "The crystal lies 7 meV per atom above another structure of this formula, one built by analogy with a form of SrB₂S₄, in space group P2_1/c."]}, "run_times": {"this_property": ["Our DFT code, r²SCAN single point (28 atoms, 24 k-points): 12 s on 4 vCPUs (Intel Xeon 6975P-C).", "Our DFT code, HSE06 single point with band energies (28 atoms, 30 k-points, bands at 1 k-point): 88 s on 16 vCPUs (AMD EPYC).", "Our DFT code, r²SCAN single point with band energies (28 atoms, 64 k-points, bands at 4 k-points): 18 s on 4 vCPUs (AMD EPYC).", "Our DFT code, r²SCAN DFPT Γ-point phonons, permittivity and Born charges with their ground state (28 atoms, 24 k-points, further k-points of its own for the field's response): 5 s on one H100 GPU.", "pydefect, finite-size charge corrections, 11 runs: 2 to 3 s each on 4 vCPUs (AMD EPYC), summing to 24 s.", "Its runs, timed or not, include those on the perfect crystal, and any on an element, but not those behind its hull of competing phases."]}}